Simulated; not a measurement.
{"formula": "SrHF", "space_group": "P4/nmm", "property": "relaxed structure and formation energy", "method": {"name": "r²SCAN", "program": "dft", "known_error": "On oxides and halides in our tests, it missed measured formation enthalpies by 0.07 eV per atom and volumes by 1% on average. Its competing phases and elements may have used any of our builds. Put on one zero, their energies agreed within 0.13 meV per atom in nine of ten, but about one magnetic run in fifty ended in another state."}, "notes": ["A learned potential took the relaxation's first steps, and DFT finished it. No distortion of lower symmetry was looked for, except any that an order of spins or orbitals brings, so the crystal may be unstable against one.", "The hull is built from a list of measured and predicted phases of these elements, in the same method. Most of those were relaxed by a learned potential and then loosely by DFT, which in a few left the potential's cell as it was.", "The formation energy leaves out zero-point energy, which matters with so much hydrogen.", "The formation energy is relative to fcc Sr (ferromagnetic in r²SCAN, unlike the real metal; the moments lower that metal by about 8 meV per Sr atom), H₂ molecules and F₂ molecules.", "The gap in r²SCAN is typically 20 to 30% too narrow, by our tests."], "values": {"formation_energy_eV_per_atom": -2.436, "energy_above_hull_meV_per_atom": 15, "cohesive_energy_eV_per_atom": 4.11, "band_gap_eV": 3.27, "gap_is_direct": true, "least_direct_gap_eV": 3.27, "density_g_per_cm3": 3.62, "volume_Å3_per_atom": 16.44, "magnetic_order": "none", "dimensions_of_bonding": 3, "is_polar": false, "nearest_neighbours_Å": {"Sr–F": 2.51, "Sr–H": 2.54}, "neighbours": {"Sr": "4 F at 2.51 Å and 4 H at 2.54 Å [SrF₄H₄ cube]", "H": "4 Sr at 2.54 Å", "F": "4 Sr at 2.51 Å"}, "lowest_mixture_of_other_formulas": [{"formula": "SrF2", "space_group": "Fm-3m", "share_of_atoms": 0.5, "formation_energy_eV_per_atom": -4.24, "structure_is_from": "the Materials Project"}, {"formula": "SrH2", "space_group": "Pnma", "share_of_atoms": 0.5, "formation_energy_eV_per_atom": -0.661, "structure_is_from": "the Materials Project"}], "energy_above_that_mixture_meV_per_atom": 15}, "structure": {"origin_choice": 2, "cell": {"a": 4.118, "c": 5.818}, "sites": [["Sr", "2c", 0.25, 0.25, 0.2546], ["H", "2a", 0.75, 0.25, 0], ["F", "2b", 0.75, 0.25, 0.5]], "relaxed_in": "r²SCAN", "before_relaxation": {"source": "a calculated one, made by putting other elements into a structure from the Materials Project or the Crystallography Open Database and relaxing it with the learned potential PET-OMat", "space_group": "P4/nmm", "origin_choice": 2, "cell": {"a": 4.137, "c": 5.883}, "sites": [["Sr", "2c", 0.25, 0.25, 0.2526], ["H", "2a", 0.75, 0.25, 0], ["F", "2b", 0.75, 0.25, 0.5]]}}, "notes_on_the_results": {"notes": ["Through its 4 H and 4 F, Sr shares edges with 12 Sr.", "Another structure of this formula, one from OQMD in space group Pnma, is level with the crystal, and has nearly the same volume.", "No moments survive from a start with parallel spins.", "The band gap is direct, at Z."]}, "run_times": {"relaxation_and_ground_state": ["r²SCAN single point, 2 runs (6 atoms): 3 s (392 k-points) and 5 s (96 k-points, spin-polarised) on 4 vCPUs.", "r²SCAN relaxation (6 atoms, 96 k-points, 5 steps): 7 s on 4 vCPUs (Intel Xeon).", "r²SCAN single point with band energies, 2 runs (6 atoms, 96 k-points): 4 s (bands at 17 k-points) and 6 s (bands at 78 k-points) on 4 vCPUs (Intel Xeon).", "Together these used 1.7 vCPU-minutes."]}}